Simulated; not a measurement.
{"formula": "RbSrBO3", "space_group": "P6_3/mmc", "property": "refractive index and optical absorption", "method": {"name": "r²SCAN by independent particles, moved to HSE06's gap, without excitons, local fields, phonons or spin–orbit coupling", "program": "dft", "known_error": "In our tests on 54 crystals with direct gaps over 1.2 eV, it missed the refractive index measured below the gap by 3% on average, while Abbe numbers were about a quarter too high, and absorption near the edge was often only half the measured."}, "notes": ["The remaining notes are on the crystal's structure and ground state.", "The gap in r²SCAN is typically 20 to 30% too narrow, by our tests."], "values": {"refractive_index_at_long_wavelengths": 1.65, "electronic_permittivity": 2.72, "refractive_index_at_589_nm": 1.66, "refractive_index_at_589_nm_by_polarisation": {"across c": 1.67, "along c": 1.65}, "birefringence_at_long_wavelengths": 0.022, "birefringence_at_589_nm": 0.023, "abbe_number": 61, "onset_of_direct_absorption_at_1_per_μm_eV": 5.9, "onset_above_band_gap_eV": 1.07, "onset_of_direct_absorption_at_10_per_μm_eV": 7.63, "direct_absorption_at_589_nm_per_μm": 0, "efficiency_of_an_ideal_solar_cell_0.5_μm_thick_by_direct_absorption_percent": 0.0}, "structure": {"cell": {"a": 5.715, "c": 6.638}, "sites": [["Rb", "2c", "1/3", "2/3", 0.25], ["Sr", "2a", 0, 0, 0], ["B", "2d", "1/3", "2/3", 0.75], ["O", "6h", 0.8073, 0.6146, 0.25]], "relaxed_in": "r²SCAN", "starting_structure": "a calculated one from the Alexandria database"}, "ground_state": {"method": "r²SCAN", "program": "dft", "energy_above_hull_meV_per_atom": 22, "magnetic_order": "none"}, "notes_on_the_results": {"notes": ["Every transition is moved up by 1.07 eV, which makes the least direct gap 4.84 eV, as in HSE06. That is also its band gap.", "The transition across r²SCAN's least direct gap, at Γ, is forbidden or nearly so: its Kane energy 2|p|²/m is under 0.01 eV. The first transition at that point whose mean Kane energy is 1 eV or more lies 0.97 eV higher.", "Direct absorption that is under 1 per μm, but can still matter in a thick piece, begins at the least direct gap of 4.84 eV.", "Some polarisation reaches 1 per μm at 5.85 eV, and at 6.63 eV all of them do, a spread of 0.78 eV. By axis, it is first reached at 5.85 eV across c and 6.63 eV along c.", "Up to 12 eV, the mean ε₂, smoothed by 0.1 eV, has a peak of 4.5 at 9.7 eV.", "The onsets share the error of HSE06's gap. In our tests on crystals other than halides to which it gave 4 to 6 eV, HSE06 missed 14 measured band gaps by 0.4 eV on average, nearly always too narrow, and 28 edges of absorption by as much, either way."]}, "run_times": {"this_property": ["HSE06 single point with band energies (12 atoms, 48 k-points, bands at 2 k-points): 14 s on 16 vCPUs (AMD EPYC).", "r²SCAN single point with independent-particle optics (12 atoms, 5×5×5 k-mesh, 90 bands, k·p interpolation between the k-points): 27 s on 4 vCPUs (AMD EPYC).", "r²SCAN single point with independent-particle optics (12 atoms, 5×5×5 k-mesh, 1 k-point for the optics, 33 empty bands): 7 s on 4 vCPUs (AMD EPYC).", "Together these used 6.0 vCPU-minutes."]}}